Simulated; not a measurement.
{"formula": "Rh2CuAl", "space_group": "Fm-3m", "property": "Bader charges", "method": {"name": "r²SCAN, with Bader's analysis of the density", "program": "our DFT code", "known_error": "In our tests on over 100 crystals, our DFT code's and VASP's mean charges of an element differed by 0.01 e in the median, and by about 0.3 e at most, in perchlorates, where our DFT code's match a calculation with all the electrons."}, "notes": ["A Bader charge is not an oxidation state: in a salt it's usually smaller, and in an alloy it also counts how the atoms share the space.", "Our own script averages the atoms' charges, and gives any maximum of the density on a bond between two like atoms of a non-metal or metalloid to those atoms.", "Electrons between the atoms, as in an electride, count as an atom's unless the density has a maximum there."], "structure": {"cell": {"a": 5.919}, "sites": [["Rh", "8c", 0.25, 0.25, 0.25], ["Cu", "4a", 0, 0, 0], ["Al", "4b", 0.5, 0.5, 0.5]], "relaxed_in": "r²SCAN", "starting_structure": "a calculated one from the Alexandria database"}, "values": {"mean_charges_e": {"Rh": -1.11, "Cu": 0.2, "Al": 2.01}, "mean_basin_volumes_Å3": {"Rh": 18.1, "Cu": 10.3, "Al": 5.3}}, "ground_state": {"method": "r²SCAN", "program": "our DFT code", "energy_above_hull_meV_per_atom": 41, "magnetic_order": "none"}, "run_times": {"this_property": ["Our DFT code, r²SCAN single point with Bader charges (4 atoms, 16×16×16 k-mesh): 10 s on 4 vCPUs (AMD EPYC)."]}}